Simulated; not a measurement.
{"formula": "BaMgO2", "space_group": "P4/nmm", "property": "point defect", "of": {"defect": "Ba vacancy"}, "method": {"name": "HSE06 supercell at one k-point, with the atoms held where r²SCAN left them after a search in PBEsol, and corrected for its size", "program": "VASP 6.6.1, with our DFT code for the band gap and the permittivities, and pydefect 0.10.1 for the correction", "known_error": "This sort of defect wasn't checked systematically, but donors' levels deeper than 0.1 eV were 0.3 eV from measured ones on average, and anion vacancies' 0.5 eV; it binds localised holes less deeply than our study in r²SCAN, by up to 2 eV in the widest gaps."}, "notes": ["Charges from +2 to −2 were calculated, in a supercell of 64 atoms whose images lie 11.1 Å apart. There, at one mean-value k-point, away from Γ, VASP relaxed 24 defect structures with PBEsol, and then, with r²SCAN, the best at each charge that the defect held. A relaxation stops, often at its first step in the second functional, once it is predicted to gain under 4 meV more in the first or 8 meV in the second, and that gain is counted. One that runs out of steps may have up to 50 meV left. The size correction (after Kumagai and Oba) uses a static permittivity of 19.3 to 19.4 by axis.", "At a charge of 0 or above, the vacancy's holes can bond the anions around it in many ways. So further starting structures brought those anions together, or moved one towards the empty site. The most promising new structures, if any, were also relaxed in r²SCAN, and count where it finds them clearly lower. A still lower one isn't ruled out.", "The remaining notes are on the crystal's structure and ground state.", "The gap in r²SCAN is typically 20 to 30% too narrow, by our tests."], "caution": "Some of these results are doubtful; see the notes after them.", "structure": {"origin_choice": 2, "cell": {"a": 3.935, "c": 7.799}, "sites": [["Ba", "2c", 0.25, 0.25, 0.3227], ["Mg", "2c", 0.25, 0.25, 0.921], ["O", "2a", 0.75, 0.25, 0], ["O", "2c", 0.25, 0.25, 0.6609]], "relaxed_in": "r²SCAN", "starting_structure": "a calculated one from the Alexandria database"}, "values": {"host_band_gap_eV": 4.19, "stable_charges": null, "transition_levels": [{"charges": "0/-1", "above_valence_band_eV": null, "below_conduction_band_eV": null}, {"charges": "-1/-2", "above_valence_band_eV": null, "below_conduction_band_eV": null}]}, "ground_state": {"method": "r²SCAN", "program": "our DFT code", "energy_above_hull_meV_per_atom": 35, "magnetic_order": "none"}, "notes_on_the_results": {"notes": ["VASP then ran HSE06 on two of the defect's structures and on the perfect cell, with the atoms held. Those are the states that were stable in r²SCAN or might become so, and the hybrid hasn't tested any other charge. The valence-band top is the perfect cell's highest level, moved by r²SCAN's step from its k-point to the true top, and the gap of 4.2 eV is HSE06's by our DFT code.", "As the Fermi level rises through the gap, the defect's charge seems to go from 0 to −1, then −2. (0/−1) isn't settled: at a charge of 0, a further hole may well be held like the one before it, but this method can't show by how much. (−1/−2) isn't settled: at a charge of −1, the study in r²SCAN, with self-interaction taken out, traps its hole, and the hybrid binds it less than that study does, and by under 0.6 eV if at all, on a structure from that study. It isn't known whether the defect can turn positive.", "Counting from the valence-band top, the study from r²SCAN's energies, in the same gap, has (0/−1) not settled; (−1/−2) at 1.13 eV. That study's energy at a charge of −1 isn't plain r²SCAN's, whose self-interaction tends to spread a carrier. The trapped hole's energy is taken from its orbital, as calculated in the same structure without that carrier.", "At a charge of −2, its 9 nearest O (at first 2.64 to 3.19 Å away) move about 0.1 Å outwards, and its nearest Mg (at first 3.13 Å away) moves about 0.1 Å inwards.", "With self-interaction taken out, the study in r²SCAN traps a hole 1.13 eV from the valence-band top, at a charge of −1. Methods can differ by half an eV or more on such a carrier, even on one structure.", "These further numbers aren't settled. A state at a charge of −1 isn't counted, since a carrier is bound less than in r²SCAN with its self-interaction taken out. If it is counted, then by HSE06's own states, at −1 and −2, (−1/−2) lies 0.59 eV above the valence-band top.", "HSE06 often makes so wide a gap too narrow, by a few tenths of an eV or, in the widest, by over 2 eV, so levels may lie further from one edge or both than is given, and one just inside the true gap may be missed."]}, "run_times": {"this_property": ["Our DFT code, r²SCAN single point (8 atoms, 64 k-points): 3 s on 4 vCPUs (AMD EPYC).", "Our DFT code, HSE06 single point with band energies (8 atoms, 75 k-points, bands at 3 k-points): 34 s on 16 vCPUs (Intel Xeon).", "Our DFT code, r²SCAN single point with band energies (8 atoms, 144 k-points, bands at 4 k-points): 4 s on 4 vCPUs (AMD EPYC).", "Our DFT code, r²SCAN DFPT Γ-point phonons, permittivity and Born charges with their ground state (8 atoms, 64 k-points, further k-points of its own for the field's response): 36 s on 4 vCPUs (AMD EPYC).", "pydefect, finite-size charge corrections, 30 runs: 1 to 6 s each on 4 vCPUs, summing to 79 s.", "Its runs, timed or not, include those on the perfect crystal, and the semilocal search for the defect's structures."]}}